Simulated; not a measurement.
{"formula": "Mg(IO3)2·4H2O", "space_group": "P2_1/c", "property": "refractive index and optical absorption", "method": {"name": "r²SCAN+rVV10 by independent particles, moved to HSE06's gap, without excitons, local fields, phonons or spin–orbit coupling", "program": "dft", "known_error": "In our tests on three crystals of molecules or rare-gas atoms the refractive index was 6 to 9% too high, partly because their relaxed cells are denser than the measured ones."}, "notes": ["Local fields, which are strong in a molecule or a molecular ion, would lower the index most along its bonds, and can halve the birefringence. If p, d or f levels of I form a band edge, spin–orbit coupling mixes them, which can brighten a weak or forbidden transition, though not one that parity forbids.", "The onsets rest on HSE06's gap, which is too narrow in such crystals, and leave out excitons, which lower a real edge and so take back much of that error, or reverse it. In our two tests, that gap lay 0.3 and 0.4 eV above the measured edge of absorption.", "The remaining notes are on the crystal's structure and ground state.", "In a crystal of molecules, the gap in r²SCAN+rVV10 was typically 35 to 45% narrower than by G₀W₀ in our tests."], "caution": "Some of these results are doubtful; see the notes after them.", "structure": {"cell": {"a": 8.262, "b": 6.383, "c": 8.411, "beta": 100.2}, "sites": [["Mg", "2a", 0, 0, 0], ["H", "4e", 0.0089, 0.1176, 0.3132], ["H", "4e", 0.1572, -0.0043, 0.7585], ["H", "4e", 0.2662, 0.6182, 0.7255], ["H", "4e", 0.2765, 0.7261, 0.5567], ["I", "4e", 0.3413, 0.1842, 0.5346], ["O", "4e", 0.064, 0.5795, 0.2881], ["O", "4e", 0.1193, 0.2162, 0.485], ["O", "4e", 0.2343, 0.6039, 0.6081], ["O", "4e", 0.3432, 0.5748, 0.9412], ["O", "4e", 0.3542, 0.1086, 0.7438]], "relaxed_in": "r²SCAN+rVV10", "starting_structure": "a calculated one from the Materials Project"}, "values": {"refractive_index_at_long_wavelengths": 1.75, "electronic_permittivity": 3.08, "refractive_index_at_589_nm": 1.79, "refractive_index_at_589_nm_by_polarisation": {"along b": 1.73, "at 14° from a": 1.77, "at 24° from c": 1.85}, "birefringence_at_long_wavelengths": 0.111, "birefringence_at_589_nm": 0.122, "abbe_number": 35, "onset_of_direct_absorption_at_1_per_μm_eV": 5.77, "onset_above_band_gap_eV": 0.07, "onset_of_direct_absorption_at_10_per_μm_eV": 5.84, "direct_absorption_at_589_nm_per_μm": 0, "efficiency_of_an_ideal_solar_cell_0.5_μm_thick_by_direct_absorption_percent": 0.0}, "ground_state": {"method": "r²SCAN+rVV10", "program": "dft", "energy_above_hull_meV_per_atom": 1, "magnetic_order": "none"}, "notes_on_the_results": {"notes": ["Every transition is moved up by 1.03 eV, which makes the least direct gap 5.77 eV, as in HSE06. The band gap in HSE06 is 5.69 eV, and without phonons nothing is absorbed between the two.", "The transition across r²SCAN+rVV10's least direct gap, at Γ, is forbidden or nearly so: its Kane energy 2|p|²/m is under 0.01 eV. The first transition at that point whose mean Kane energy is 1 eV or more lies 0.22 eV higher. But absorption is strong just above that gap, so the transition across the least direct gap doesn't describe the edge.", "The polarisations' onsets lie close together: their spread, from where one reaches 1 per μm to where all do, is 0.04 eV.", "Up to 13 eV, the mean ε₂, smoothed by 0.1 eV, has peaks of 4.8 at 6.6 eV, 3.9 at 8.0 eV and 2.6 at 11.3 eV.", "Spin–orbit coupling, which is left out, narrows the least direct gap by 0.08 eV, and may move the onsets by as much."]}, "run_times": {"this_property": ["HSE06 single point with band energies (42 atoms, 18 k-points, bands at 6 k-points): 27 s on 16 vCPUs (Intel Xeon).", "r²SCAN+rVV10 single point with independent-particle optics (42 atoms, 48 k-points, 24-point k-mesh for the optics, 216 bands, k·p interpolation between the k-points): 36 s on 16 vCPUs (Intel Xeon).", "r²SCAN+rVV10 single point with independent-particle optics (42 atoms, 48 k-points, 1 k-point for the optics, 70 empty bands): 21 s on 16 vCPUs (AMD EPYC).", "Together these used 22 vCPU-minutes."]}}